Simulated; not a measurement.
{"formula": "SrSnSeS", "space_group": "Pmm2", "property": "infrared spectrum", "method": {"name": "r²SCAN+rVV10, from the harmonic vibrations at Γ and the Born charges, with the response to a field in r²SCAN", "program": "dft", "known_error": "In our tests of r²SCAN on 200 measured infrared and Raman lines of 41 crystals, half of the frequencies were within 1.6% and nine in ten within 7%, soft ones worst, but no intensity was compared with a measurement."}, "notes": ["Only a few kinds of bond are examined in naming a mode's motion, so it may also stretch others.", "The lines are at their harmonic, transverse frequencies, and a negative one is imaginary. Stability away from Γ wasn't calculated. Intensities are areas, averaged over directions and for a mole of the formula as it's written. A relative one has the largest as 100. Brackets give the direction of the field that is absorbed. Only the main shares of the kinetic energy are given.", "The values leave out spin–orbit coupling.", "The remaining notes are on the crystal's structure and ground state.", "With spin–orbit coupling a gap in r²SCAN+rVV10 is usually too narrow, so it needn't be nearer the real one than the gap without."], "caution": "Some of these results are doubtful; see the notes after them.", "structure": {"cell": {"a": 4.229, "b": 5.996, "c": 4.424}, "sites": [["Sr", "1a", 0, 0, 0], ["Sn", "1d", 0.5, 0.5, 0.464], ["Se", "1c", 0.5, 0, 0.4959], ["S", "1b", 0, 0.5, 0.0785]], "relaxed_in": "r²SCAN+rVV10", "starting_structure": "a calculated one from the Alexandria database"}, "values": {"infrared_active_lines": 9, "strongest_line_cm-1": null, "as_calculated_for_the_unstable_structure": {"strongest_line_cm-1": null, "its_intensity_km_per_mol": null, "total_intensity_km_per_mol": 2121, "highest_polar_longitudinal_frequency_cm-1": 231, "lines": [{"frequency_cm-1": -53, "symmetry": "B2 (∥ b)", "relative_intensity": 100, "raman_active": true, "kinetic_energy": "Se 64%, Sn 36%"}, {"frequency_cm-1": 58, "symmetry": "B1 (∥ a)", "relative_intensity": 0, "raman_active": true, "kinetic_energy": "Sn 49%, Sr 27%, Se 20%"}, {"frequency_cm-1": 61, "symmetry": "A1 (∥ c)", "relative_intensity": 0, "raman_active": true, "kinetic_energy": "Sn 40%, Sr 26%, Se 21%"}, {"frequency_cm-1": 92, "symmetry": "B2 (∥ b)", "relative_intensity": 0, "raman_active": true, "kinetic_energy": "Sr 59%, Sn 25%"}, {"frequency_cm-1": 107, "symmetry": "B1 (∥ a)", "relative_intensity": 92, "raman_active": true, "kinetic_energy": "S 86%", "motion": "stretches Sn–S"}, {"frequency_cm-1": 164, "symmetry": "B1 (∥ a)", "relative_intensity": 17, "raman_active": true, "kinetic_energy": "Se 54%, Sr 46%"}, {"frequency_cm-1": 167, "symmetry": "A1 (∥ c)", "relative_intensity": 5, "raman_active": true, "kinetic_energy": "Se 50%, Sr 44%"}, {"frequency_cm-1": 179, "symmetry": "A1 (∥ c)", "relative_intensity": 42, "raman_active": true, "kinetic_energy": "S 72%, Sn 21%", "motion": "stretches Sn–S"}, {"frequency_cm-1": 215, "symmetry": "B2 (∥ b)", "relative_intensity": 22, "raman_active": true, "kinetic_energy": "S 85%"}]}}, "ground_state": {"method": "r²SCAN+rVV10", "program": "dft", "energy_above_hull_meV_per_atom": 61, "magnetic_order": "none"}, "notes_on_the_results": {"notes": ["By symmetry, the optical modes are 3A1 + 3B1 + 3B2, seen in both Raman and infrared spectra.", "The mode at 53i cm⁻¹ would give the strongest line if its frequency were real. The second strongest line, at 107 cm⁻¹, is 92% as strong as the strongest, so a small error could make them change places. No line or strength counts as a value, since the structure is unstable.", "The Born charges, as means over directions and each element's atoms, are 2.17 for Sr, 4.14 for Sn, −3.34 for Se and −2.97 for S. A line's dipole needn't follow from the mean Born charges, since their principal values run from 2.13 to 6.18 for Sn, from −6.18 to −1.90 for Se and from −4.42 to −1.84 for S.", "An imaginary frequency means that in r²SCAN+rVV10 the crystal would distort along that vibration. Moving the atoms along the vibration at 53i cm⁻¹ would lower the space group to Pm.", "The remaining notes are on the crystal's structure and ground state.", "In r²SCAN+rVV10, a gap as narrow as this crystal's is often half the real one, or less."]}, "run_times": {"this_property": ["r²SCAN+rVV10 finite-difference Γ-point phonons with their ground state (4 atoms, 350 k-points): 30 s on 16 vCPUs (AMD EPYC).", "r²SCAN DFPT permittivity and Born charges with their ground state (4 atoms, 350 k-points, further k-points of its own for the field's response): 54 s on 16 vCPUs (AMD EPYC).", "Together these used 22 vCPU-minutes."]}}